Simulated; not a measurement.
{"formula": "Sb2TeS2", "space_group": "C2/m", "property": "infrared spectrum", "method": {"name": "r²SCAN+rVV10, from the harmonic vibrations at Γ and the Born charges, with the response to a field in r²SCAN", "program": "dft", "known_error": "In our tests of r²SCAN on 200 measured infrared and Raman lines of 41 crystals, half of the frequencies were within 1.6% and nine in ten within 7%, soft ones worst, but no intensity was compared with a measurement."}, "notes": ["By symmetry, the optical modes are 10Ag + 5Bg, seen in Raman spectra alone; and 4Au + 8Bu, seen in infrared spectra alone.", "Only a few kinds of bond are examined in naming a mode's motion, so it may also stretch others.", "The lines are at their harmonic, transverse frequencies. Stability away from Γ wasn't calculated. Intensities are areas, averaged over directions and for a mole of the formula as it's written. A relative one has the largest as 100, and is null where symmetry forbids the line. Brackets give the direction of the field that is absorbed. Only the main shares of the kinetic energy are given.", "The values leave out spin–orbit coupling.", "The remaining notes are on the crystal's structure and ground state.", "Without spin–orbit coupling, a narrow gap in r²SCAN+rVV10 of a compound of Sb, Te, Hg or Tl can be too wide as well as too narrow.", "With spin–orbit coupling a gap in r²SCAN+rVV10 is usually too narrow, so it needn't be nearer the real one than the gap without."], "caution": "Some of these results are doubtful; see the notes after them.", "structure": {"cell": {"a": 20.383, "b": 3.92, "c": 8.833, "beta": 121.27}, "sites": [["Sb", "4i", 0.1386, 0, 0.3839], ["Sb", "4i", 0.3423, 0, 0.1831], ["Te", "4i", 0.2728, 0, 0.7183], ["S", "4i", 0.0875, 0, 0.8503], ["S", "4i", 0.4202, 0, 0.5122]], "relaxed_in": "r²SCAN+rVV10", "starting_structure": "a calculated one from the Alexandria database"}, "values": {"infrared_active_lines": 12, "strongest_line_cm-1": 156, "its_intensity_km_per_mol": 822, "total_intensity_km_per_mol": 3181, "highest_polar_longitudinal_frequency_cm-1": 321, "lines": [{"frequency_cm-1": 38, "symmetry": "Bg", "relative_intensity": null, "raman_active": true, "kinetic_energy": "Sb 83%"}, {"frequency_cm-1": 47, "symmetry": "Au (∥ b)", "relative_intensity": 9, "raman_active": false, "kinetic_energy": "Sb 87%"}, {"frequency_cm-1": 49, "symmetry": "Bu (⊥ b)", "relative_intensity": 0, "raman_active": false, "kinetic_energy": "Sb 72%, Te 15%"}, {"frequency_cm-1": 50, "symmetry": "Ag", "relative_intensity": null, "raman_active": true, "kinetic_energy": "Sb 67%, Te 21%"}, {"frequency_cm-1": 52, "symmetry": "Ag", "relative_intensity": null, "raman_active": true, "kinetic_energy": "Sb 77%, S 21%"}, {"frequency_cm-1": 55, "symmetry": "Bg", "relative_intensity": null, "raman_active": true, "kinetic_energy": "Sb 86%"}, {"frequency_cm-1": 73, "symmetry": "Au (∥ b)", "relative_intensity": 84, "raman_active": false, "kinetic_energy": "Te 57%, Sb 40%"}, {"frequency_cm-1": 74, "symmetry": "Ag", "relative_intensity": null, "raman_active": true, "kinetic_energy": "Sb 53%, Te 39%"}, {"frequency_cm-1": 84, "symmetry": "Bu (⊥ b)", "relative_intensity": 7, "raman_active": false, "kinetic_energy": "Sb 54%, Te 34%"}, {"frequency_cm-1": 89, "symmetry": "Bg", "relative_intensity": null, "raman_active": true, "kinetic_energy": "Te 85%, Sb 15%"}, {"frequency_cm-1": 102, "symmetry": "Ag", "relative_intensity": null, "raman_active": true, "kinetic_energy": "Sb 63%, S 20%, Te 16%"}, {"frequency_cm-1": 105, "symmetry": "Ag", "relative_intensity": null, "raman_active": true, "kinetic_energy": "Te 55%, Sb 25%, S 20%"}, {"frequency_cm-1": 112, "symmetry": "Bu (⊥ b)", "relative_intensity": 11, "raman_active": false, "kinetic_energy": "S 87%"}, {"frequency_cm-1": 115, "symmetry": "Ag", "relative_intensity": null, "raman_active": true, "kinetic_energy": "S 68%, Sb 18%"}, {"frequency_cm-1": 129, "symmetry": "Bu (⊥ b)", "relative_intensity": 15, "raman_active": false, "kinetic_energy": "Te 44%, Sb 44%"}, {"frequency_cm-1": 156, "symmetry": "Au (∥ b)", "relative_intensity": 100, "raman_active": false, "kinetic_energy": "S 86%", "motion": "stretches Sb–S"}, {"frequency_cm-1": 177, "symmetry": "Ag", "relative_intensity": null, "raman_active": true, "kinetic_energy": "Te 52%, Sb 48%"}, {"frequency_cm-1": 179, "symmetry": "Bu (⊥ b)", "relative_intensity": 6, "raman_active": false, "kinetic_energy": "Sb 51%, Te 43%"}, {"frequency_cm-1": 179, "symmetry": "Bg", "relative_intensity": null, "raman_active": true, "kinetic_energy": "S 97%", "motion": "stretches Sb–S"}, {"frequency_cm-1": 201, "symmetry": "Au (∥ b)", "relative_intensity": 84, "raman_active": false, "kinetic_energy": "S 88%", "motion": "stretches Sb–S"}, {"frequency_cm-1": 202, "symmetry": "Bg", "relative_intensity": null, "raman_active": true, "kinetic_energy": "S 87%", "motion": "stretches Sb–S"}, {"frequency_cm-1": 225, "symmetry": "Bu (⊥ b)", "relative_intensity": 17, "raman_active": false, "kinetic_energy": "S 78%, Sb 20%", "motion": "stretches Sb–S"}, {"frequency_cm-1": 250, "symmetry": "Ag", "relative_intensity": null, "raman_active": true, "kinetic_energy": "S 90%", "motion": "stretches Sb–S"}, {"frequency_cm-1": 280, "symmetry": "Ag", "relative_intensity": null, "raman_active": true, "kinetic_energy": "S 80%, Sb 20%", "motion": "stretches Sb–S"}, {"frequency_cm-1": 286, "symmetry": "Bu (⊥ b)", "relative_intensity": 37, "raman_active": false, "kinetic_energy": "S 79%, Sb 21%", "motion": "stretches Sb–S"}, {"frequency_cm-1": 303, "symmetry": "Ag", "relative_intensity": null, "raman_active": true, "kinetic_energy": "S 81%, Sb 18%", "motion": "stretches Sb–S"}, {"frequency_cm-1": 308, "symmetry": "Bu (⊥ b)", "relative_intensity": 16, "raman_active": false, "kinetic_energy": "S 83%, Sb 17%", "motion": "stretches Sb–S"}]}, "ground_state": {"method": "r²SCAN+rVV10", "program": "dft", "energy_above_hull_meV_per_atom": 115, "magnetic_order": "none"}, "notes_on_the_results": {"notes": ["The second strongest line, at 73 cm⁻¹, is 84% as strong as the strongest, so a small error could make them change places.", "The Born charges, as means over directions and each element's atoms, are 3.84 for Sb, −2.16 for Te and −2.76 for S. A line's dipole needn't follow from the mean Born charges, since their principal values run from 0.76 to 6.71 for Sb, from −3.13 to −0.55 for Te and from −5.85 to −0.42 for S.", "The remaining notes are on the crystal's structure and ground state.", "The crystal's relaxation moved far from the starting structure.", "Another structure of this formula, one built by analogy with a form of Sb₂TeSe₂, in space group R3m, whose strongest bonds, judged by their lengths, form layers, lies 72 meV per atom below the crystal."]}, "run_times": {"this_property": ["r²SCAN+rVV10 finite-difference Γ-point phonons with their ground state (10 atoms, 160 k-points): 3.2 min on 16 vCPUs (Intel Xeon).", "r²SCAN DFPT permittivity and Born charges with their ground state (10 atoms, 160 k-points, 480-point k-mesh for the density and further k-points of its own for the field's response): 4.8 min on 16 vCPUs (AMD EPYC).", "Together these used 2.2 vCPU-hours."]}}